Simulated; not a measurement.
{"formula": "AgCuCdSiS4", "space_group": "I-4", "property": "point defect", "of": {"defect": "Ho on Cd's site"}, "method": {"name": "HSE06 supercell at one k-point, with the atoms held where r²SCAN left them after a search in PBEsol, and corrected for its size, with the 4f electrons of Ho held in the core, as many as Ho³⁺ has", "program": "VASP 6.6.1, with our DFT code for the band gap and the permittivities, and pydefect 0.10.1 for the correction", "known_error": "This sort of defect wasn't checked systematically, but donors' levels deeper than 0.1 eV were 0.3 eV from measured ones on average, and anion vacancies' 0.5 eV; any level at which the 4f shell of Ho gains or loses an electron is missing, and so is any charge that needs one."}, "notes": ["Charges from +1 to −1 were calculated, in a supercell of 48 atoms whose images lie 10.3 Å apart. There, at one mean-value k-point, away from Γ, VASP relaxed ten defect structures with PBEsol, and then, with r²SCAN, the best at each charge that the defect held. A relaxation stops, often at its first step in the second functional, once it is predicted to gain under 4 meV more in the first or 8 meV in the second, and that gain is counted. One that runs out of steps may have up to 50 meV left. The size correction (after Kumagai and Oba) uses a static permittivity of 8.5 to 9.9 by axis.", "Only the nearest neighbours are listed, so longer bonds may be left out.", "A shallow level's depth isn't the hybrid's own, since the model takes its mass and permittivity from the study in r²SCAN.", "The remaining notes are on the crystal's structure and ground state.", "r²SCAN puts Cu's and Ag's filled d levels too high, so such a compound's gap is typically 0.6 to 1.1 eV too narrow, and can close."], "values": {"host_band_gap_eV": 2.12, "stable_charges": [1, 0], "transition_levels": [{"charges": "+1/0", "above_valence_band_eV": 2.08, "below_conduction_band_eV": 0.03, "kind": "shallow donor"}]}, "structure": {"cell": {"a": 5.555, "c": 10.663}, "sites": [["Ag", "2a", 0, 0, 0], ["Cu", "2b", 0, 0, 0.5], ["Cd", "2c", 0, 0.5, 0.25], ["Si", "2d", 0, 0.5, 0.75], ["S", "8g", 0.1992, 0.2644, 0.6291]], "relaxed_in": "r²SCAN", "starting_structure": "a calculated one from the Open Quantum Materials Database"}, "ground_state": {"method": "r²SCAN", "program": "our DFT code", "energy_above_hull_meV_per_atom": 11, "magnetic_order": "none"}, "notes_on_the_results": {"notes": ["VASP then ran HSE06 on two of the defect's structures and on the perfect cell, with the atoms held. Those are the states that were stable in r²SCAN or might become so, and the hybrid hasn't tested any other charge. The valence-band top is the perfect cell's highest level, moved by r²SCAN's step from its k-point to the true top, and the gap of 2.1 eV is HSE06's by our DFT code.", "As the Fermi level rises through the gap, the defect's charge goes from +1 to 0. (+1/0) is shallow: no deeper state of its electron was found, and a hydrogen-like model with a calculated band mass of 0.22 free-electron masses binds it by roughly 0.034 eV. No negative state was found to be stable in the gap.", "Counting from the valence-band top, the study from r²SCAN's energies, in the same gap, has (+1/0) shallow, about 0.034 eV from the conduction-band bottom by a hydrogen-like model.", "At a charge of +1, it has 4 S at 2.63 Å, where Cd had 4 S at 2.57 Å.", "The 4f electrons of Ho are held in the core, so any band edge, level or trapping that they would bring is left out. At a charge of −1 the extra electrons spread widely from each of the search's usual starting structures that settled in PBEsol, whose conduction band lies too low. So three distorted starting structures were relaxed again at a k-point where that band lies 0.45 eV higher. The lowest structure that kept those electrons localised was relaxed in r²SCAN at the usual k-point, and kept them there too."]}, "run_times": {"this_property": ["Our DFT code, r²SCAN single point (8 atoms, 4×4×4 k-mesh): 8 s on 4 vCPUs (AMD EPYC).", "Our DFT code, HSE06 single point with band energies (8 atoms, 5×5×5 k-mesh, bands at 1 k-point): 57 s on 16 vCPUs (AMD EPYC).", "Our DFT code, r²SCAN single point with band energies (8 atoms, 128 k-points, bands at 4 k-points): 10 s on 4 vCPUs (AMD EPYC).", "Our DFT code, r²SCAN DFPT Γ-point phonons, permittivity and Born charges with their ground state (8 atoms, 128 k-points, further k-points of its own for the field's response): 43 s on 16 vCPUs (AMD EPYC).", "pydefect, finite-size charge corrections, 13 runs: 2 to 3 s each on 4 vCPUs (AMD EPYC), summing to 33 s.", "Its runs, timed or not, include those on the perfect crystal, and the semilocal search for the defect's structures."]}}